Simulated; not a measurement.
{"formula": "(NH4)2Fe3(P2O7)2·2H2O", "space_group": "P2_1/c", "property": "magnetic ground state among collinear orders", "method": {"name": "r²SCAN+U+rVV10 (U = 2.5 eV on Fe)", "program": "dft", "known_error": "On oxides and halides with a U in our tests, it told rightly whether a magnet has a net moment or is an antiferromagnet in 158 of 184, missed measured ordered moments by 0.3 μB on average, and gave an order to 10 of 11 that really have none. Its competing phases and elements may have used any of our builds. Put on one zero, their energies agreed within 0.13 meV per atom in nine of ten, but about one magnetic run in fifty ended in another state."}, "notes": ["The moments are spins alone, and a site's is that within a sphere whose radius is about 0.4 of its atom's shortest bond.", "A label such as Fe1 counts that element's sites, in the structure's order.", "In our tests on oxides, the gap in r²SCAN with a U missed measured ones by 0.5 eV on average, and was about as often too wide as too narrow."], "caution": "Some of these results are doubtful; see the notes after them.", "structure": {"cell": {"a": 9.271, "b": 8.104, "c": 9.377, "beta": 99.44}, "sites": [["N", "4e", 0.4352, 0.2309, 0.0187], ["H", "4e", 0.2166, 0.0253, 0.7409], ["H", "4e", 0.3738, 0.5123, 0.2043], ["H", "4e", 0.3514, 0.1964, 0.5401], ["H", "4e", 0.4374, 0.1223, 0.0783], ["H", "4e", 0.4243, 0.203, 0.9115], ["H", "4e", 0.4637, 0.7113, 0.9476], ["Fe", "2a", 0, 0, 0], ["Fe", "4e", 0.1338, 0.6384, 0.9984], ["P", "4e", 0.0964, 0.2031, 0.2895], ["P", "4e", 0.3015, 0.5558, 0.7346], ["O", "4e", 0.003, 0.2088, 0.1396], ["O", "4e", 0.0394, 0.0784, 0.3876], ["O", "4e", 0.1278, 0.1297, 0.8605], ["O", "4e", 0.189, 0.6207, 0.6104], ["O", "4e", 0.2538, 0.1348, 0.2618], ["O", "4e", 0.2695, 0.507, 0.1617], ["O", "4e", 0.3008, 0.6474, 0.8758], ["O", "4e", 0.4542, 0.5386, 0.6991]], "relaxed_in": "r²SCAN+U+rVV10 (U = 2.5 eV on Fe)", "starting_structure": "a measured one from the Crystallography Open Database"}, "values": {"magnetic_order": "antiferromagnetic", "kind_of_order_is_decided_in_this_method": true, "net_moment_μB_per_formula_unit": 0.0, "site_moments_μB": {"Fe1": [3.52, -3.52], "Fe2": [3.48, -3.48], "O1": [0.04, -0.04], "O2": [0.04, -0.04], "O4": [0.03, -0.03]}, "list_of_orders": [{"order": "the ground state's order (spins opposed in none of the Fe1–Fe2 pairs at 3.18 Å, all at 4.77 Å and none of the Fe2–Fe2 pairs at 7.15 Å)", "energy_meV_per_magnetic_atom": -1.4}, {"order": "spins opposed in none of the Fe1–Fe2 pairs at 3.18 Å, all at 4.77 Å and all of the Fe2–Fe2 pairs at 7.15 Å", "energy_meV_per_magnetic_atom": -1.4}, {"order": "spins opposed in none of the Fe1–Fe2 pairs at 3.18 Å, none at 4.77 Å and all of the Fe2–Fe2 pairs at 7.15 Å", "energy_meV_per_magnetic_atom": 0.0}, {"order": "parallel spins", "energy_meV_per_magnetic_atom": 0}, {"order": "spins opposed in all of the Fe1–Fe2 pairs at 3.18 Å, all at 4.77 Å and none of the Fe2–Fe2 pairs at 7.15 Å", "energy_meV_per_magnetic_atom": 2.7}]}, "ground_state": {"method": "r²SCAN+U+rVV10", "program": "dft", "energy_above_hull_meV_per_atom": 0}, "notes_on_the_results": {"notes": ["By their coarse meshes of k-points, the list's energies can be several meV off.", "Spins are parallel out to 3.35 Å, and opposed in all of the Fe1–Fe2 pairs at 4.77 Å and in all of the Fe2–Fe2 pairs at 5.03 Å. The spins form alternating (001) layers, 4.6 Å apart.", "This is the lowest state found from 19 collinear starts. The list's distances and energies, per Fe, are from rougher runs with fewer k-points, on the structure relaxed from parallel spins. With the full k-points, and relaxed only where that promised a gain, this state lies 1.4 meV per Fe below parallel spins. Relaxing this order promised next to no gain, so its structure is the one to which the parallel start relaxed. The list leaves out further states, from +0.2 up.", "The electrons with a U may settle in several states, and this is the lowest that a search found in this cell."]}}